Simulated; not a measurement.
{"formula": "Zn4MnOS4", "space_group": "Cm", "property": "magnetic ground state among collinear orders", "method": {"name": "r²SCAN", "program": "dft", "known_error": "On insulators without a U in our tests, it told rightly whether a magnet has a net moment or is an antiferromagnet in 124 of 135, missed measured ordered moments by 0.4 μB on average, and gave an order to 9 of 22 that really have none. Its competing phases and elements may have used any of our builds. Put on one zero, their energies agreed within 0.13 meV per atom in nine of ten, but about one magnetic run in fifty ended in another state."}, "notes": ["The moments are spins alone, and a site's is that within a sphere whose radius is about 0.4 of its atom's shortest bond."], "caution": "Some of these results are doubtful; see the notes after them.", "values": {"magnetic_order": "antiferromagnetic", "kind_of_order_is_decided_in_this_method": true, "net_moment_μB_per_formula_unit": 0.0, "site_moments_μB": {"Mn": [4.09, -4.09]}, "list_of_orders": [{"order": "the ground state's order (spins opposed in all of the Mn–Mn pairs at 3.72 Å, half at 6.44 Å and half at 8.24 Å)", "energy_meV_per_magnetic_atom": -76}, {"order": "spins opposed in half of the Mn–Mn pairs at 3.72 Å, 3/4 at 6.44 Å and 1/4 at 8.24 Å", "energy_meV_per_magnetic_atom": -41}, {"order": "spins opposed in half of the Mn–Mn pairs at 3.72 Å, 1/4 at 6.44 Å and 3/4 at 8.24 Å", "energy_meV_per_magnetic_atom": -41}, {"order": "spins opposed in none of the Mn–Mn pairs at 3.72 Å, all at 6.44 Å and all at 8.24 Å", "energy_meV_per_magnetic_atom": -1.5}, {"order": "parallel spins", "energy_meV_per_magnetic_atom": 0}]}, "structure": {"cell": {"a": 12.325, "b": 3.707, "c": 9.156, "beta": 120.44}, "sites": [["Zn", "2a", 0, 0, 0], ["Zn", "2a", 0.1848, 0, 0.752], ["Zn", "2a", 0.372, 0, 0.5915], ["Zn", "2a", 0.6198, 0, 0.4305], ["Mn", "2a", 0.805, 0, 0.1882], ["O", "2a", 0.1954, 0, 0.5416], ["S", "2a", 0.4103, 0, 0.3638], ["S", "2a", 0.6026, 0, 0.1642], ["S", "2a", 0.7879, 0, 0.9163], ["S", "2a", 0.989, 0, 0.7397]], "relaxed_in": "r²SCAN", "starting_structure": "a calculated one, made by putting other elements into a structure from the Materials Project or the Crystallography Open Database and relaxing it with the learned potential PET-OMat"}, "ground_state": {"method": "r²SCAN", "program": "dft", "energy_above_hull_meV_per_atom": 91}, "notes_on_the_results": {"notes": ["By their coarse meshes of k-points, the list's energies can be several meV off.", "Spins are opposed in all of the Mn–Mn pairs at 3.71 Å. The spins form alternating (1 1 −1) layers, 3.4 Å apart.", "This is the lowest state found from seven collinear starts. The list's distances and energies, per Mn, are from rougher runs with fewer k-points, on the structure relaxed from parallel spins. With the two compared states relaxed and with the full k-points, this state lies 81 meV per Mn below parallel spins. The list leaves out further states, from −1.2 up.", "Without a U, the gap in r²SCAN of a compound with moments on an open d shell can be several times too narrow."]}}